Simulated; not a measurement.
{"formula": "Ti3Sn5S12", "space_group": "Pm", "property": "refractive index and optical absorption", "method": {"name": "r²SCAN+rVV10 by independent particles, moved to HSE06's gap, without excitons, local fields, phonons or spin–orbit coupling", "program": "dft", "known_error": "In our tests on 54 crystals with direct gaps over 1.2 eV, it missed the refractive index measured below the gap by 3% on average, while Abbe numbers were about a quarter too high, and absorption near the edge was often only half the measured."}, "notes": ["Local fields would lower the index and the absorption most for light polarised perpendicular to its layers. In our tests on four layered semiconductors, that index less the one within the layers was 0.2 to 0.6 too high, so a large birefringence may be half the real one, and a small one many times too small or of the wrong sign.", "Coordinates of k are in the reciprocal axes of the conventional cell."], "caution": "The crystal's structure or ground state is in some doubt; see the notes after the results.", "values": {"refractive_index_at_long_wavelengths": 3.33, "electronic_permittivity": 11.1, "refractive_index_at_589_nm": 4.07, "refractive_index_at_589_nm_by_polarisation": {"at 13° from c": 4.05, "along b": 4.02, "at 14° from a": 4.22}, "birefringence_at_long_wavelengths": 0.132, "birefringence_at_589_nm": 0.197, "abbe_number": null, "onset_of_direct_absorption_at_1_per_μm_eV": 1.13, "onset_above_band_gap_eV": 0.2, "onset_of_direct_absorption_at_10_per_μm_eV": 1.87, "direct_absorption_at_589_nm_per_μm": 35, "efficiency_of_an_ideal_solar_cell_0.5_μm_thick_by_direct_absorption_percent": 24.8}, "structure": {"cell": {"a": 9.017, "b": 3.608, "c": 13.567, "beta": 90.47}, "sites": [["Ti", "1a", 0, 0, 0], ["Ti", "1a", 0.4836, 0, 0.6046], ["Ti", "1b", 0.1678, 0.5, 0.5123], ["Sn", "1a", 0.3626, 0, 0.2363], ["Sn", "1a", 0.8692, 0, 0.395], ["Sn", "1b", 0.2933, 0.5, 0.8833], ["Sn", "1b", 0.6754, 0.5, 0.1097], ["Sn", "1b", 0.7803, 0.5, 0.732], ["S", "1a", 0.0085, 0, 0.5702], ["S", "1a", 0.096, 0, 0.8392], ["S", "1a", 0.3367, 0, 0.4549], ["S", "1a", 0.4968, 0, 0.0524], ["S", "1a", 0.5858, 0, 0.7711], ["S", "1a", 0.8602, 0, 0.1613], ["S", "1b", 0.0624, 0.5, 0.3498], ["S", "1b", 0.1551, 0.5, 0.0605], ["S", "1b", 0.3165, 0.5, 0.6627], ["S", "1b", 0.5595, 0.5, 0.2803], ["S", "1b", 0.6454, 0.5, 0.551], ["S", "1b", 0.8229, 0.5, 0.948]], "relaxed_in": "r²SCAN+rVV10", "starting_structure": "a calculated one from the Materials Project"}, "ground_state": {"method": "r²SCAN+rVV10", "program": "dft", "energy_above_hull_meV_per_atom": 7, "magnetic_order": "none"}, "notes_on_the_results": {"notes": ["Every transition is moved up by 0.46 eV, which makes the least direct gap 0.96 eV, as in HSE06. The band gap in HSE06 is 0.93 eV, and without phonons nothing is absorbed between the two.", "The transition across r²SCAN+rVV10's least direct gap, at a point near k = (0.22, 0, −0.04), is weak: its Kane energy 2|p|²/m is 0.03 eV, as a mean over polarisations. The first transition at that point whose mean Kane energy is 1 eV or more lies 0.94 eV higher.", "Some polarisation reaches 1 per μm at 1.03 eV, and at 1.46 eV all of them do, a spread of 0.42 eV. The first polarisation lies nearly perpendicular to the ab plane and the last along b, 90° apart.", "Up to 8 eV, the mean ε₂, smoothed, has peaks of 12 at 2.2 eV, 12 at 4.6 eV and 12 at 5.5 eV.", "Light of 589 nm lies above the direct gap, so the index there is the real part of a complex one, which we haven't tested and which can change fast with the wavelength. The mean index doesn't rise from 656 nm to 486, where it is 4.46 and 3.20, so it has no Abbe number.", "Sunlight (AM1.5G) offers 51.6 mA/cm² above the band gap of 0.93 eV, of which a film 500 nm thick on a mirror, with no reflection at its front, absorbs 42.0. With only the radiative loss of a perfect absorber with that gap, a film's efficiency would be 24.8%.", "The onsets share the error of HSE06's gap. In our tests on 27 semiconductors to which it gave under 1 eV, HSE06 missed the measured gap by 0.2 eV on average.", "The remaining notes are on the crystal's structure and ground state.", "In r²SCAN+rVV10, a gap as narrow as this crystal's is often half the real one, or less."]}, "run_times": {"this_property": ["HSE06 single point with band energies (20 atoms, 36 k-points, bands at 9 k-points): 72 s on 32 vCPUs (Intel Xeon).", "HSE06 single point (20 atoms, 36 k-points): 17 min on 32 vCPUs (Intel Xeon).", "r²SCAN+rVV10 single point with independent-particle optics, 2 runs (20 atoms, 72 k-points): 50 s (1 k-point for the optics, 40 empty bands) and 10 min (98 empty bands) on 16 vCPUs.", "Together these used 13 vCPU-hours."]}}